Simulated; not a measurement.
{"property": "capture of carriers at a defect's level", "host": "hexagonal La₂O₃", "formula": "La2O3", "space_group": "P-3m1", "defect": "a vacancy of O", "symbol": "v_O", "level": "(-1/-2)", "lies_on": "site 1 of O's 2 kinds (6 La at a mean 2.73 Å in the crystal)", "series": ["Capture at the levels of v_O in hexagonal La₂O₃", "Capture at the (-1/-2) level of v_O in hexagonal La₂O₃, alone and with a neighbouring defect", "Capture at the (-1/-2) level of defects on a site of O in hexagonal La₂O₃", "Capture at the (-1/-2) level of a vacancy on an anion's site, in several hosts"], "method": "Every value is calculated by DFT, and not measured, in our plane-wave PAW DFT code. Each is under its method's name: the screened hybrid HSE06; DD-r²SCAN, which is r²SCAN with a share of 1/ε∞ = 0.225 of unscreened exact exchange; the middle-range hybrid HISS; or plain r²SCAN, whose gap is too narrow. The cell has 120 sites, on r²SCAN's lattice, with one mean-value k-point and smooth cutoffs centred on 510 eV (HSE06 and HISS) and 540 eV (DD-r²SCAN and r²SCAN). Each charge's start came from a search of many sites, shapes and spins in r²SCAN and HSE06, on an earlier build. HSE06 relaxed those starts. To find two states that a downhill path joins, one charge's structure is then given the other charge and relaxed. Each method relaxed both states at those spins, and followed each along the line through the minima, with closed shells kept unpolarised. Lower electronic states were searched for at both minima's structures, and not at the other points. The points take a looser SCF tolerance than the default, which moved a test's energy by under 0.2 meV. Where the carrier leaves its orbital on the defect, the difference of the two curves is extended as a straight line. Levels have Kumagai and Oba's correction (Phys. Rev. B 89, 195205), and count from that method's own band edges. The ions beyond the cell are added, as a second vibration that a point charge displaces, to the relaxation energies, Huang–Rhys factors, light, barriers and cross-sections. Cross-sections follow Alkauskas, Yan and Van de Walle (Phys. Rev. B 90, 075202), on each method's anharmonic curves. All take HSE06's electron–phonon coupling with the bands within 26 meV of the edge, uncorrected for the cell's charge, and a point charge's Sommerfeld factor at HSE06's harmonic mean mass. That analysis is by our own code. There is no spin–orbit coupling, dispersion term, vibrational entropy or narrowing of the gap by vibrations.", "lab_check": {"result": "This kind missed most of the marks that were set before it was compared with measurements. Only its levels passed. The figures are HSE06's, mostly for Si, Ge and GaN, and no gate oxide or silicon nitride was checked.", "levels": "Passed in HSE06 and DD-r²SCAN, and missed in the other two. 55 of 57 were found, and missed by 0.13 eV on average (10% of the gap), and by up to 0.67. DD-r²SCAN's missed by 0.13, HISS's by 0.18 and r²SCAN's by 0.28. Differences within a host missed by 0.14 eV, which is 90% of their mean size, though those over 0.2 eV had the right sign in 93% of pairs. The only three in oxides (Ga₂O₃ and ZnO) were all about 0.4 eV too shallow (34 to 71% of their depth). HSE06's gaps of GaN and AlN are 8% too narrow, and the other hybrids' 5 to 16% too wide. Oxides' gaps may be further off.", "relaxation_energies": "Missed. 20 were too large by 0.17 eV on average (53% of the measured mean), as an offset and not a factor, and the other hybrids' were larger still. In GaN about 0.07 eV of that comes from how the measured ones are defined. Changes within a host were good to 28%, and those over 0.1 eV had the right sign in 96% of pairs. Ten phonon energies were 37% too low, largely as they leave out the ions beyond the cell.", "light": "Missed. All 16 energies were too low, by 0.45 eV on average (17%; DD-r²SCAN's missed by 12% and HISS's by 11%) and by up to 1.3 in ZnO, though changes over 0.2 eV within a host all had the right sign. Ten widths in GaN were within 11% on average, but their order was unreliable.", "cross_sections": "Missed badly. 30 of 44 got a value. The 16 that release under three times their relaxation energy were off by a median factor of 10, and by up to 10⁵. The other 14 were off by a median factor of about 6,000, and by up to 10¹⁰ or more, nearly all too low, as were all 7 at attractive centres.", "barriers": "Missed. The cross-sections' own had a value for only 11, which missed by 0.02 eV on average, or as much as their size. Of the 16 classical barriers on the curves, 8 were under 0.1 eV, and the rest were 0.12 to 2.3 eV. So a high barrier or a small cross-section here doesn't show that the real capture is slow."}, "known_error": "A random sample, of 69 levels of 25 defects, was repeated in HSE06 in a cell about twice as large, at one k-point. In gaps over 2 eV the levels moved by 0.3% of the gap on average, the relaxation energies by 1.5% of their mean and the barriers by 5% of theirs. In narrower gaps those were 1.3%, 7% and 27%, the last mostly in a few cases. Cross-sections typically moved under twofold, but at worst by over 10⁵ (in Ge). By the later, fuller set of those repeats, about one in nine distances between the minima, and one in seven Huang–Rhys factors, moved by 10% or more. Searching 26 crossings in all coordinates changed their barriers by about 20% of their mean, and lowered 5 by over 0.1 eV. In a small cell, VASP's HSE06 repeated 172 sums of the two relaxation energies to 0.3% of their mean in the wider gaps, and to 0.5% in the narrower. In one more it ended in another electronic state, and was 55% higher. A barrier that rests on an extended curve is rough. Searching 61 defects again, with three times the random moves, found a lower state at 7 of their 183 stable charges (4%).", "definitions": "Q is the mass-weighted distance along the straight line from the higher charge's minimum (x = 0) to the lower's (x = 1). A charge's relaxation energy is its energy at the other's structure above its own minimum. Its phonon energy is from the cell's curvature along Q about that minimum, and its Huang–Rhys factor counts the phonons in its relaxation. A barrier on the curves is the least classical energy at which the two states meet, with the carrier at its band's edge. Tunnelling or a crossing off the line can make a real activation energy far lower, and a repulsive centre's field adds to it. Marcus's is (released − λ)²/4λ, for the mean relaxation energy λ, where the two are within twofold. A capture is inverted if it releases more than the final charge's relaxation energy. Light's energies are vertical ones, between the level and that band's edge. They're given where they lie in the gap and both charges keep the carrier on the defect, and don't show that it glows. A width is at half height, for a Gaussian. It takes one vibration along the line for all those in the cell, and so is narrower than they would give wherever soft and stiff ones both take part. A cross-section is for direct capture by many phonons alone, into one final structure, and is the coefficient over √(3kT/m), with the density-of-states mass. It leaves out capture through excited or hydrogen-like states, other vibrations, Auger capture and light, so a real one can be far larger. The carrier is taken to be in its band, though many oxides trap holes by themselves. A host's atom between the sites, with an empty site beside it, has sometimes just swung aside by about 1 Å, with its bonds whole. A small v is a vacancy.", "notes_with_values_in_HSE06_unless_they_name_another_method": ["In this host HSE06 traps a hole with no defect, about 0.29 eV from its band's edge. So a defect binds one only by as much as its level is deeper than that.", "Some of these results are doubtful; see the notes after them."], "band_gap_eV": {"HSE06": 5.24, "DD-r²SCAN": 6.03, "HISS": 5.89, "r²SCAN": 4.23}, "level_above_valence_band_eV": {"HSE06": 5.07, "DD-r²SCAN": 5.65, "HISS": 5.77}, "distance_between_the_minima_u½Å": {"HSE06": 2.24, "DD-r²SCAN": 2.18, "HISS": 2.19}, "longest_move_of_an_atom_Å": {"HSE06": 0.07, "DD-r²SCAN": 0.07, "HISS": 0.07}, "part_of_each_relaxation_energy_from_ions_beyond_the_cell_eV": 0.31, "states": [{"charge": -1, "net_spin_μB": 1, "structure_in_HSE06": "A 6-fold site of O is empty.", "relaxation_energy_eV": {"HSE06": 0.7, "DD-r²SCAN": 0.72, "HISS": 0.73}, "phonon_energy_meV": {"HSE06": 25, "DD-r²SCAN": 26, "HISS": 27}, "Huang_Rhys_factor": {"HSE06": 21.0, "DD-r²SCAN": 20.0, "HISS": 21.0}}, {"charge": -2, "net_spin_μB": 0, "structure_in_HSE06": "A 6-fold site of O is empty.", "relaxation_energy_eV": {"HSE06": 0.57, "DD-r²SCAN": 0.59, "HISS": 0.58}, "phonon_energy_meV": {"HSE06": 23, "DD-r²SCAN": 25, "HISS": 25}, "Huang_Rhys_factor": {"HSE06": 16.0, "DD-r²SCAN": 16.0, "HISS": 16.0}}], "electron_capture": {"reaction": "v_O(-1) + e⁻ → v_O(-2)", "centre": "repulsive", "energy_released_eV": {"HSE06": 0.17, "DD-r²SCAN": 0.39, "HISS": 0.13}, "barrier_on_the_curves_eV": {"HSE06": 0.08, "DD-r²SCAN": 0.02}, "Marcus's_barrier_eV": {"HSE06": 0.09, "DD-r²SCAN": 0.03, "HISS": 0.11}, "absorbed_light_that_frees_the_carrier_eV": {"HSE06": 0.87, "DD-r²SCAN": 1.11, "HISS": 0.86}, "direct_multiphonon_cross_section_at_300_K_cm²": {"HSE06": 8e-17, "DD-r²SCAN": 9.4e-16, "HISS": 2.9e-17}, "its_range_among_the_hybrids_in_decades": 1.5, "in_HSE06": {"coupling_eV_per_u½Å": 0.047, "coupling_taken_at": "v_O(-2)", "Sommerfeld_factor_at_300_K": 0.052, "coefficient_at_300_K_cm³_per_s": 9.2e-10, "cross_section_cm²": {"150 K": 1.2e-17, "450 K": 2e-16}, "its_activation_energy_near_300_K_eV": 0.07}}, "hole_capture": {"reaction": "v_O(-2) + h⁺ → v_O(-1)", "centre": "attractive", "energy_released_eV": {"HSE06": 5.07, "DD-r²SCAN": 5.65, "HISS": 5.77}, "barrier_rests_on_an_extended_curve_in": "HSE06, DD-r²SCAN and HISS", "barrier_on_the_curves_eV": {"HSE06": "over 2.5", "DD-r²SCAN": "over 2.5", "HISS": "over 2.5"}, "Marcus's_barrier_eV": {"HSE06": "over 2.5", "DD-r²SCAN": "over 2.5", "HISS": "over 2.5"}, "emitted_light_eV": {"HSE06": 4.37, "DD-r²SCAN": 4.93, "HISS": 5.04}, "its_width_at_0_K_eV": {"HSE06": 0.41, "DD-r²SCAN": 0.42, "HISS": 0.42}, "doubts_on_the_cross_section": "In HSE06 the capture releases over three times its relaxation energy, where one vibration gives far too little, and other routes usually take over. An attractive centre often captures much faster through its hydrogen-like states.", "direct_multiphonon_cross_section_at_300_K_cm²": {"HSE06": "under 1e-24", "DD-r²SCAN": "under 1e-24", "HISS": "under 1e-24"}, "in_HSE06": {"coupling_eV_per_u½Å": 0.0033, "coupling_taken_at": "v_O(-2)", "Sommerfeld_factor_at_300_K": 17.0}}, "agreement_between_methods": {"the_level_lies": {"in the gap's upper half": "HSE06, DD-r²SCAN and HISS"}, "the_lower_barrier_on_the_curves_is": {"the electron's": "HSE06, DD-r²SCAN and HISS"}, "the_electron's_capture_is": {"not inverted": "HSE06, DD-r²SCAN and HISS"}, "the_hole's_capture_is": {"inverted": "HSE06, DD-r²SCAN and HISS"}, "range_of_λ_among_the_hybrids_as_percent_of_its_mean": 3}, "atoms_in_HSE06": {"orbital_that_takes_the_carrier": "By Löwdin's projections at x = 0.5 and one k-point, which can make like atoms differ, it has 13% on La6 (mostly d), 12% on La7 (mostly d), 12% on La9 (mostly d), 12% on La8 (mostly d), 12% on La10 (mostly d) and 12% on La11 (mostly d), and 36% on the half of the atoms that is furthest from the defect.", "bonds_and_near_distances_that_change_most_Å_from_-1_to_-2": ["O7–La6 2.888 → 2.994", "La11–O13 2.839 → 2.939", "La10–O14 2.792 → 2.886", "O11–La9 2.821 → 2.913", "La8–O10 2.820 → 2.911", "La10–O12 2.820 → 2.910", "La4–La6 3.960 → 4.004", "La6–La3 5.639 → 5.666"], "shortest_distances_between_a_vacancy's_neighbours_Å": ["La–La 3.88 → 3.88 (3.78 in the perfect crystal)", "La–La 3.89 → 3.88 (3.78 in the perfect crystal)", "La–La 3.89 → 3.89 (3.78 in the perfect crystal)", "La–La 3.89 → 3.90 (3.78 in the perfect crystal)", "La–La 3.91 → 3.92 (3.78 in the perfect crystal)", "La–La 3.96 → 4.00 (3.78 in the perfect crystal)"], "columns": "atom | place at x = 0, in Å from the defect's middle | move to x = 1, in Å | moments at x = 0 and 1, in μB", "nearest_atoms": ["La1 | 1.99 1.16 -1.56 | -0.01 0.00 0.00 | 0.00 0.00", "La2 | -2.01 -1.16 1.55 | 0.00 0.00 -0.01 | 0.01 0.00", "La3 | 2.02 -1.16 1.57 | 0.00 0.00 0.00 | 0.00 0.00", "La4 | -0.01 2.34 1.55 | 0.00 0.01 -0.01 | 0.00 0.00", "La5 | 0.03 -2.34 -1.56 | 0.02 -0.01 0.00 | 0.01 0.00", "La6 | -2.06 1.11 -1.60 | -0.03 -0.04 -0.03 | 0.13 0.00", "O1 | -1.87 -1.18 -2.17 | 0.04 -0.03 0.02 | 0.03 0.00", "O2 | 1.95 1.13 2.18 | 0.00 0.00 -0.01 | 0.00 0.00", "O3 | -1.95 1.14 2.17 | 0.00 0.01 -0.02 | 0.00 0.00", "O4 | 0.00 -2.25 2.19 | 0.00 0.01 0.00 | 0.00 0.00", "O5 | 0.00 2.26 -2.18 | 0.01 0.01 0.00 | 0.00 0.00", "O6 | 1.96 -1.12 -2.19 | 0.01 0.01 0.00 | 0.00 0.00", "O7 | -1.96 3.48 0.04 | 0.01 0.05 0.03 | 0.00 0.00", "O8 | -1.91 1.19 -4.02 | 0.05 0.02 -0.04 | 0.03 0.00", "La7 | -3.92 -2.21 -1.56 | 0.00 0.04 -0.03 | 0.12 0.00", "La8 | -2.02 -1.11 -4.58 | -0.04 0.02 0.03 | 0.11 0.00", "O9 | -3.94 -2.35 -3.98 | -0.01 -0.06 -0.04 | 0.03 0.00", "O10 | 0.04 0.01 -6.15 | 0.04 0.02 -0.03 | 0.00 0.00", "La9 | -5.86 1.11 -1.55 | 0.04 -0.03 -0.03 | 0.12 0.00", "La10 | -3.95 2.23 -4.58 | 0.00 -0.05 0.04 | 0.11 0.00", "O11 | -5.90 3.45 0.04 | 0.00 0.04 0.03 | 0.00 0.00", "O12 | -1.95 3.44 -6.16 | 0.03 0.03 -0.03 | 0.00 0.00", "La11 | -5.85 -1.09 -4.57 | 0.04 0.03 0.03 | 0.11 0.00", "O13 | -5.91 -3.45 -6.15 | 0.00 -0.05 -0.03 | 0.00 0.00", "O14 | -5.93 3.42 -6.15 | -0.03 0.03 -0.03 | 0.00 0.00"]}, "curves_in_HSE06": {"columns": "x | Q in u½Å | the cell's energy in eV above its own minimum, of v_O(-1) | of v_O(-2). Brackets mark a point that the curve leaves out, as one charge's electrons are changing their state there or before it, and a dash one that wasn't obtained.", "points": ["-5.76 | -12.91 | 10.352 | –", "-1.38 | -3.10 | 0.325 | (0.636)", "-0.60 | -1.35 | 0.123 | (0.489)", "0.00 | 0.00 | 0.000 | 0.257", "0.25 | 0.56 | 0.024 | 0.157", "0.50 | 1.12 | 0.097 | 0.075", "0.75 | 1.68 | 0.219 | 0.020", "1.00 | 2.24 | 0.392 | 0.000", "1.67 | 3.75 | 1.090 | 0.161", "2.28 | 5.12 | (1.654) | 0.614", "2.91 | 6.52 | – | 1.406", "3.57 | 8.00 | – | 2.602"]}, "host_crystal": {"primitive_cell_Å": ["3.9352 0.0000 0.0000", "-1.9676 3.4080 0.0000", "0.0000 0.0000 6.1270"], "supercell_matrix": [[2, 4, 0], [2, -2, 0], [-1, -2, -2]], "nearest_image_Å": 13.6, "means_over_directions_in_r²SCAN": {"optical_permittivity": 4.45, "static_permittivity": 26.2, "mean_longitudinal_optical_phonon_meV": 64}, "masses_of_one_band_and_valley_in_HSE06": {"electron": {"density_of_states": 1.0, "harmonic_mean": 1.0}, "hole": {"density_of_states": 2.3, "harmonic_mean": 1.9}}}, "notes_on_the_results": {"notes_with_values_in_HSE06_unless_they_name_another_method": ["In the search for starts v_O(-2) had another spin within 0.1 eV, so its spin is undecided.", "In r²SCAN a carrier gathered on a few of the host's atoms on relaxing, so there are no values.", "The carrier lies on a few of the host's atoms, with much of it far from the defect. So this is probably the host's own polaron, held at most by the defect's charge and strain.", "With no defect, this host traps electrons in HSE06, and this level is little deeper than that, if at all. "]}, "run_times": ["HSE06 relaxation and search for lower electronic states in our DFT code, 3 runs (119 atoms): 23 to 40 s each on one H100.", "HSE06 in our DFT code: both charges' relaxations, the points of both curves, and the searches for lower electronic states (119 atoms): 189 s on one H100.", "HSE06 relaxation of the perfect supercell, and band edges in the primitive cell, in our DFT code (120 atoms): 19 s on one H200.", "HSE06 electron–phonon couplings with the band edges in our DFT code (119 atoms): 85 s on one H100.", "DD-r²SCAN in our DFT code: both charges' relaxations, the points of both curves, and the searches for lower electronic states (119 atoms): 225 s on one H100.", "DD-r²SCAN relaxation of the perfect supercell, and band edges in the primitive cell, in our DFT code (120 atoms): 19 s on one H200.", "HISS in our DFT code: both charges' relaxations, the points of both curves, and the searches for lower electronic states (119 atoms): 191 s on one H100.", "HISS relaxation of the perfect supercell, and band edges in the primitive cell, in our DFT code (120 atoms): 31 s on one H200.", "r²SCAN in our DFT code: both charges' relaxations, the points of both curves, and the searches for lower electronic states (119 atoms): 1,394 s on 32 vCPUs (AMD EPYC 9755).", "r²SCAN relaxation of the perfect supercell, and band edges in the primitive cell, in our DFT code (120 atoms): 18 s on 32 vCPUs (AMD EPYC)."]}